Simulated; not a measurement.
{"formula": "Co5Al4Ge", "space_group": "P4/mmm", "property": "magnetic ground state among collinear orders", "method": {"name": "r²SCAN", "program": "dft", "known_error": "On metals of V to Ni other than oxides and halides in our tests, it told rightly whether a magnet has a net moment or is an antiferromagnet in 82 of 96, made strong magnets' net moments 14% too large on average, and gave moments to 13 of 22 that have no magnetic order. Its competing phases and elements may have used one too. Put on one zero, their energies agreed within 0.13 meV per atom in nine of ten, but about one magnetic run in fifty ended in another state."}, "notes": ["The moments are spins alone, and a site's is that within a sphere whose radius is about 0.4 of its atom's shortest bond.", "A label such as Co1 counts that element's sites, in the structure's order.", "r²SCAN puts the magnetic metals Cr, Fe and Co too low in energy beside many of their compounds, so one that has been made can seem unstable, most of all where that element is among its competing phases.", "r²SCAN can give a metal moments that are too large, or that the real one lacks, and can choose the wrong order."], "caution": "Some of these results are doubtful; see the notes after them.", "structure": {"cell": {"a": 2.873, "c": 13.932}, "sites": [["Co", "1a", 0, 0, 0], ["Co", "2g", 0, 0, 0.2006], ["Co", "2g", 0, 0, 0.4039], ["Al", "2h", 0.5, 0.5, 0.0998], ["Al", "2h", 0.5, 0.5, 0.2975], ["Ge", "1d", 0.5, 0.5, 0.5]], "relaxed_in": "r²SCAN", "starting_structure": "a calculated one from the Alexandria database"}, "values": {"magnetic_order": "antiferromagnetic", "kind_of_order_is_decided_in_this_method": false, "net_moment_μB_per_formula_unit": 0.0, "site_moments_μB": {"Co1": [0.63, -0.63], "Co2": [0.63, -0.63], "Co3": [0.82, -0.82]}, "list_of_orders": [{"order": "spins opposed in none of the Co3–Co3 pairs at 2.75 Å, all of the Co1–Co2 pairs at 2.81 Å, none of the Co1–Co1 pairs at 2.84 Å and none of the Co2–Co3 pairs at 2.88 Å (0.3 to 0.8 μB on Co)", "energy_meV_per_magnetic_atom": 0}, {"order": "spins opposed in none of the Co3–Co3 pairs at 2.75 Å, all of the Co1–Co2 pairs at 2.81 Å, none of the Co1–Co1 pairs at 2.84 Å and all of the Co2–Co3 pairs at 2.88 Å", "energy_meV_per_magnetic_atom": 0.7}, {"order": "spins opposed in none of the Co3–Co3 pairs at 2.75 Å, half of the Co1–Co2 pairs at 2.81 Å, none of the Co1–Co1 pairs at 2.84 Å and half of the Co2–Co3 pairs at 2.88 Å (0.2 to 0.8 μB on Co)", "energy_meV_per_magnetic_atom": 3.5}, {"order": "the ground state's order (spins opposed in all of the Co3–Co3 pairs at 2.75 Å, all of the Co1–Co2 pairs at 2.81 Å, none of the Co1–Co1 pairs at 2.84 Å and all of the Co2–Co3 pairs at 2.88 Å)", "energy_meV_per_magnetic_atom": 7.4}]}, "ground_state": {"method": "r²SCAN", "program": "dft", "energy_above_hull_meV_per_atom": 37}, "notes_on_the_results": {"notes": ["By their coarse meshes of k-points, the list's energies can be several meV off.", "The magnetic order is undecided, since the lowest states are too close to rank with confidence. One of them has a net moment of 1.7 μB per formula unit, and the values are for another. Spins are opposed in all of the Co3–Co3 pairs at 2.68 Å and in all of the Co1–Co2 pairs at 2.79 Å. The spins form alternating (001) layers, 2.7 to 2.8 Å apart.", "This is the lowest state found from 29 collinear starts. The list's distances and energies, per Co, are from rougher runs with fewer k-points, on the structure relaxed from parallel spins. With the two compared states relaxed and with the full k-points, this state lies 1.5 meV per Co below the state that parallel spins led to. The order that is lowest in the list ends 1.5 meV per Co above this one. Some spins of a parallel start turned over by themselves, so there is no relaxed parallel state to compare with. The list leaves out further states, from +3.5 up."]}}